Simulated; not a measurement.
{"formula": "K2Cd2PuTe4", "space_group": "C2/m", "property": "magnetic ground state among collinear orders", "method": {"name": "r²SCAN+rVV10", "program": "dft", "known_error": "On compounds of Ce, Yb and the actinides in our tests, it told rightly whether a magnet has a net moment or is an antiferromagnet in 29 of 41, and gave moments to 30 of 43 that have no magnetic order."}, "notes": ["The moments are spins alone, and a site's is that within a sphere whose radius is about 0.4 of its atom's shortest bond.", "The values with spin–orbit coupling rest on a further run, with no atom moved and the spins started along c. All the others leave it out. A small change in an actinide's spin doesn't show that the coupling matters little.", "A partly filled 5f shell has several states in r²SCAN, and a calculation can end in one that is up to 0.1 eV per atom above the lowest, with another gap and another ranking of the magnetic orders. In our tests, r²SCAN's volumes for metals with moments on plutonium ran from 6% too small to 10% too large.", "The moments on plutonium are the spins alone, without the orbital moment, which opposes the spin and is usually as large or larger. The real moments on plutonium, and their order, may be quite different, and in many such metals they vanish. With five 5f electrons plutonium's real moment is about 1 μB at most, and with six it is zero, so a larger spin here doesn't mean a larger real moment.", "DFT can miss strong correlation in the 5f bands of plutonium, so the real states at the Fermi level may be quite different.", "r²SCAN+rVV10 can give a metal moments that are too large, or that the real one lacks, and can choose the wrong order."], "caution": "Some of these results are doubtful; see the notes after them.", "structure": {"cell": {"a": 16.705, "b": 4.604, "c": 8.494, "beta": 109.05}, "sites": [["K", "4i", 0.125, 0, 0.559], ["Cd", "4i", 0.332, 0, 0.014], ["Pu", "2a", 0, 0, 0], ["Te", "4i", 0.2093, 0, 0.2011], ["Te", "4i", 0.4923, 0, 0.2566]], "relaxed_in": "r²SCAN+rVV10", "starting_structure": "a calculated one from the Alexandria database"}, "values": {"magnetic_order": "antiferromagnetic", "kind_of_order_is_decided_in_this_method": false, "net_moment_μB_per_formula_unit": 0.0, "site_moments_μB": {"Pu": [5.43, -5.43]}, "with_spin_orbit": {"sizes_of_spin_moments_μB": {"Pu": 5.21}}, "without_it_on_the_same_k_points": {"sizes_of_spin_moments_μB": {"Pu": 5.42}}, "list_of_orders": [{"order": "the ground state's order (spins opposed in none of the Pu–Pu pairs at 4.60 Å, all at 8.49 Å and all at 8.66 Å)", "energy_meV_per_magnetic_atom": -2.2}, {"order": "spins opposed in none of the Pu–Pu pairs at 4.60 Å, none at 8.49 Å and all at 8.66 Å", "energy_meV_per_magnetic_atom": -1.8}, {"order": "spins opposed in none of the Pu–Pu pairs at 4.60 Å, half at 8.49 Å and all at 8.66 Å", "energy_meV_per_magnetic_atom": -1.5}, {"order": "spins opposed in all of the Pu–Pu pairs at 4.60 Å, none at 8.49 Å and half at 8.66 Å", "energy_meV_per_magnetic_atom": -0.1}, {"order": "parallel spins", "energy_meV_per_magnetic_atom": 0}]}, "ground_state": {"method": "r²SCAN+rVV10", "program": "dft", "energy_above_hull_meV_per_atom": 67}, "notes_on_the_results": {"notes": ["By their coarse meshes of k-points, the list's energies can be several meV off.", "The magnetic order is undecided, since the lowest states are too close to rank with confidence. One of them has a net moment of 5.9 μB per formula unit, and the values are for another. Spins are parallel out to 4.60 Å, and opposed in all of the Pu–Pu pairs at 8.49 Å and in all at 8.66 Å.", "This is the lowest state found from seven collinear starts. The list's distances and energies, per Pu, are from rougher runs with fewer k-points, on the structure relaxed from parallel spins. With the full k-points, and relaxed only where that promised a gain, this state lies 0.5 meV per Pu below parallel spins. Relaxing this order promised next to no gain, so its structure is the one to which the parallel start relaxed. The list leaves out further states, from +0.4 up.", "Spin–orbit coupling takes the ground state's density of states at the Fermi level from 0.29 to 0.23 per eV per atom."]}}